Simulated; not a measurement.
{"film": "amorphous Ga–Zn oxide (Ga:Zn = 2:1)", "defect": "one H in an oxygen vacancy", "method": "Plane-wave PAW DFT in VASP 6.6.1, with the potentials In_d, Ga_d_GW, Zn, O and H, at 450 eV, in a periodic amorphous cell of about 72 metal atoms, made self-consistent at the one k-point (¼, ¼, ¼). Each run begins with a rough one in PBEsol, which in a charged cell gives a BRMIX warning, as it starts from neutral atoms. Every run is a single point at a structure that r²SCAN relaxed in our DFT code, in a cell that a learned potential had quenched. A defect's structure is a minimum from a search about one site. It needn't be the lowest there, nor its charge the stable one. The cell has one defect for about 100 O, and a uniform background cancels any charge. Its O are matched to the perfect film's by the least movement, which also names any vacant site, and a distance from the defect is from the nearest of that site and its H. r²SCAN and LAK are meta-GGAs, and HSE06 is a screened hybrid. A hyperfine coupling, as ESR or ENDOR sees it, is between the cell's one unpaired electron and a nucleus, with the atoms at rest, scalar relativity and no spin–orbit coupling. It has an isotropic (Fermi contact) part and a dipolar one, and its principal values include both. The core's polarisation is included for O, and left out for the metals. The nuclear g-factors are 5.586 for ¹H, −0.758 for ¹⁷O, 1.231 for ¹¹⁵In, 1.344 for ⁶⁹Ga and 0.350 for ⁶⁷Zn, from PySCF's table. An atom's spin is that within its own sphere, so the atoms' spins add up to less than one, and H's small sphere holds only about 37% of a neutral H atom's. The spread is the share of the atoms over which the spin lies, by the participation ratio of their spins' sizes. The pattern's standard deviation is that in field of all the ESR lines together, resolved splittings included, from the couplings of all the cell's In, Ga and H, taken as those isotopes, over all directions, at a g of 2 and in a much greater field. It isn't one line's width, and where one nucleus gives most of it, ESR may see separate lines. In, Ga and Zn count as bonded to O within 2.65, 2.35 and 2.5 Å, and to H within 2.45, 2.2 and 2.25, and H to O within 1.3.", "film's_making": "The film is modelled by 8 cubic, periodic and stoichiometric cells of 168 atoms, with no surface and no hydrogen of their own. A learned potential cooled each from a melt, at 10 K/ps from 1,900 to 700 K, at no pressure. r²SCAN relaxed the cells to zero pressure, though a cube keeps a shear stress of about 1 GPa, and aged them: it put a vacancy (neutral, and +2) or a proton at each O, or a hydride beside each metal atom, relaxed, undid that and relaxed again, and kept any form that was over 0.04 eV lower with no O–O or metal–metal bond. A wider search can still find lower ones. A sputtered or ALD film isn't made so, and its structure may differ.", "known_errors": "Such a form is almost never the stable one, and many sites have none. Of about 2,100, 99% lay over the mean of the two neighbouring charges in HSE06, and a neutral H atom by 1.7 to 3.2 eV. In eight small radicals in r²SCAN, each element's largest principal values were on average within 3% of those of PySCF with all electrons. In another, whose spin lies in a p orbital of O, r²SCAN's isotropic part there was 50% too large, and HSE06's 4%. At a Zn with spin in its d shell, the core's term that is left out can exceed the isotropic coupling. In six defects' cells in r²SCAN, four k-points moved the largest isotropic coupling by at most 3%, though in three the gap closed, so a larger cell, which wasn't tried, might not hold the electron so. LAK's and HSE06's values are at r²SCAN's structure, and would differ at their own. No second code has repeated a film.", "lab_check": "Against the largest principal values at ten nuclei, of interstitial Zn in ZnSe, H in CaF₂, muonium in MgO and the radicals ZnH, GaO and InO, HSE06's median miss was 5%, with eight within 30%, which passes our bars of 15% and three quarters. r²SCAN's was 5%, and LAK's 6%. But the only Ga and In among them, in GaO and InO, were 46 and 68% too small in HSE06, 30 and 44% in r²SCAN, and 10 and 12% in LAK. We found no measured coupling of a vacancy, or in a film.", "series": "Hyperfine couplings: single H atoms in oxygen vacancies in amorphous Ga–Zn oxide (Ga:Zn = 2:1)", "cell": {"name": "cell 1, site 96", "atoms_with_no_defect": "Ga48 Zn24 O96", "side_Å": 12.83, "film's_density_g/cm³": 5.08}, "charge": "0", "hydrogen_is": "H on metal", "metals_about_the_vacant_site_in_the_perfect_film": "Ga2Zn", "atoms_within_4_Å_of_the_defect_or_described_below,_by_their_numbers_in_this_cell,_xyz_in_Å": "the vacant site: -0.23 -0.45 -0.32; H 167: 0.00 0.00 0.00; Ga 12: -0.89 -0.72 1.20; Zn 53: -0.26 1.77 -0.13; Ga 17: -1.02 -1.32 -2.03; O 141: -0.85 0.88 2.19; O 76: -2.54 -1.17 0.46; O 128: 1.80 -0.06 2.02; O 79: 2.50 0.46 -1.16; O 158: 0.23 1.95 -2.00; Ga 44: 2.67 0.84 0.64; O 153: 0.68 -1.27 -2.95; O 103: -1.73 0.22 -2.87; O 102: -0.44 -2.34 2.05; Ga 3: 2.30 -1.20 -2.01; O 93: -2.13 2.34 -0.64; O 101: 2.16 2.60 0.64; O 123: 2.45 -2.61 -0.80; Zn 70: 0.15 0.63 -3.68; Ga 26: -2.87 -2.83 -0.35; O 121: -2.03 -2.93 -2.14; O 89: -0.37 3.46 0.97; Ga 4: 2.04 2.02 -2.25; Zn 52: 0.78 0.98 3.47; Ga 25: -2.12 2.03 -2.43; Zn 68: -3.93 -3.04 -2.98", "about_this_form": ["In r²SCAN this form's highest filled level lies over the conduction edge or within 0.3 eV of it, so in a larger cell the band may take its electrons."], "electrons": "one more than O²⁻, OH⁻, H⁻ and H₂ need", "spin's_spread": {"r²SCAN": 0.029, "LAK": 0.028, "HSE06": 0.025}, "atom_with_the_most_spin_in_its_sphere": {"r²SCAN": "Ga 17", "LAK": "Ga 17", "HSE06": "Ga 17"}, "nuclei,_which_are_any_H_and_the_atoms_with_the_most_spin_or_contact_density": [{"nucleus": "¹H of atom 167", "neighbours_(and_how_many_O_each_metal_has)": "Ga at 1.66 Å (3 O), Zn at 1.80 Å (3 O); nearest O at 2.51 and 2.71 Å", "spin_in_s,_p_and_d": {"r²SCAN": "0.013 0.002 0.000", "LAK": "0.013 0.002 0.000", "HSE06": "0.011 0.002 0.000"}, "isotropic_coupling_MHz": {"r²SCAN": 51.5, "LAK": 52.0, "HSE06": 45.4}, "principal_values_MHz": {"r²SCAN": [46.0, 46.2, 62.3], "LAK": [46.2, 46.6, 63.3], "HSE06": [39.3, 39.7, 57.2]}}, {"nucleus": "⁶⁹Ga of atom 17", "neighbours": "O at 1.89, 1.91 and 1.93 Å; nearest metal Zn at 2.81 Å", "from_the_defect_Å": 2.07, "in_the_perfect_film": "O at 1.83, 1.86, 1.87 and 1.92 Å; nearest metal Zn at 2.77 Å", "moved_from_there_Å": 0.27, "spin_in_s,_p_and_d": {"r²SCAN": "0.165 0.093 0.005", "LAK": "0.174 0.096 0.003", "HSE06": "0.176 0.094 0.008"}, "isotropic_coupling_MHz": {"r²SCAN": 3325, "LAK": 3535, "HSE06": 3502}, "principal_values_MHz": {"r²SCAN": [3265, 3266, 3446], "LAK": [3467, 3468, 3670], "HSE06": [3438, 3439, 3630]}}, {"nucleus": "¹⁷O of atom 121", "neighbours_(and_how_many_O_each_metal_has)": "Ga at 1.91 Å (3 O), Ga at 1.98 Å (4 O), Zn at 2.09 Å (4 O), Zn at 2.28 Å (4 O)", "from_the_defect_Å": 3.56, "in_the_perfect_film": "Ga at 1.83 Å (4 O), Ga at 1.90 Å (4 O), Zn at 2.07 Å (4 O)", "moved_from_there_Å": 0.46, "spin_in_s,_p_and_d": {"r²SCAN": "0.013 0.068 0.000", "LAK": "0.013 0.073 0.000", "HSE06": "0.014 0.068 0.000"}, "isotropic_coupling_MHz": {"r²SCAN": -124, "LAK": -120, "HSE06": -129}, "principal_values_MHz": {"r²SCAN": [-109, -110, -151], "LAK": [-107, -107, -147], "HSE06": [-114, -115, -158]}}, {"nucleus": "¹⁷O of atom 153", "neighbours_(and_how_many_O_each_metal_has)": "Ga at 1.88 Å (4 O), Ga at 1.93 Å (3 O), Zn at 2.10 Å (5 O), Zn at 2.19 Å (4 O)", "from_the_defect_Å": 2.89, "in_the_perfect_film": "Ga at 1.88 Å (4 O), Ga at 1.92 Å (4 O), Zn at 2.07 Å (5 O), Zn at 2.23 Å (4 O)", "moved_from_there_Å": 0.09, "spin_in_s,_p_and_d": {"r²SCAN": "0.009 0.053 0.000", "LAK": "0.009 0.058 0.000", "HSE06": "0.009 0.053 0.000"}, "isotropic_coupling_MHz": {"r²SCAN": -83, "LAK": -81, "HSE06": -86}, "principal_values_MHz": {"r²SCAN": [-72, -72, -105], "LAK": [-70, -70, -103], "HSE06": [-74, -75, -108]}}, {"nucleus": "⁶⁷Zn of atom 53", "neighbours": "O at 1.94, 2.02 and 2.02 Å; H at 1.80 Å; nearest metal Ga at 2.78 Å", "from_the_defect_Å": 1.8, "in_the_perfect_film": "O at 1.95, 1.98, 2.01 and 2.08 Å; nearest metal Ga at 2.86 Å", "moved_from_there_Å": 0.28, "spin_in_s,_p_and_d": {"r²SCAN": "0.010 0.009 0.002", "LAK": "0.011 0.010 0.002", "HSE06": "0.010 0.009 0.002"}, "isotropic_coupling_MHz": {"r²SCAN": 48.6, "LAK": 46.9, "HSE06": 46.5}, "principal_values_MHz": {"r²SCAN": [46.4, 47.2, 52.1], "LAK": [44.6, 45.4, 50.6], "HSE06": [44.5, 45.1, 50.0]}}, {"nucleus": "⁶⁷Zn of atom 68", "neighbours": "O at 1.91, 1.95, 2.05 and 2.09 Å; nearest metal Ga at 2.85 Å", "from_the_defect_Å": 5.24, "in_the_perfect_film": "O at 1.92, 1.95, 2.07 and 2.09 Å; nearest metal Ga at 2.83 Å", "moved_from_there_Å": 0.17, "spin_in_s,_p_and_d": {"r²SCAN": "0.004 0.003 0.002", "LAK": "0.003 0.003 0.002", "HSE06": "0.004 0.003 0.002"}, "isotropic_coupling_MHz": {"r²SCAN": 18.9, "LAK": 15.3, "HSE06": 15.8}, "principal_values_MHz": {"r²SCAN": [17.9, 18.3, 20.5], "LAK": [14.3, 14.7, 17.0], "HSE06": [14.9, 15.1, 17.3]}}, {"nucleus": "⁶⁹Ga of atom 12", "neighbours": "O at 1.87, 1.88 and 1.88 Å; H at 1.66 Å; nearest metal Zn at 2.90 Å", "from_the_defect_Å": 1.66, "in_the_perfect_film": "O at 1.85, 1.85, 1.86 and 1.89 Å; nearest metal Zn at 2.94 Å", "moved_from_there_Å": 0.19, "spin_in_s,_p_and_d": {"r²SCAN": "-0.003 -0.001 0.003", "LAK": "-0.003 -0.002 0.004", "HSE06": "-0.003 0.000 0.004"}, "isotropic_coupling_MHz": {"r²SCAN": -49.7, "LAK": -58.6, "HSE06": -51.2}, "principal_values_MHz": {"r²SCAN": [-42.7, -52.4, -54.0], "LAK": [-51.2, -61.0, -63.8], "HSE06": [-44.2, -54.3, -55.3]}}], "ESR_pattern's_standard_deviation_mT": {"whole": {"r²SCAN": 132.9, "LAK": 141.3, "HSE06": 140.0}, "without_the_nucleus_that_adds_most": {"r²SCAN": 3.1, "LAK": 3.0, "HSE06": 2.6}}, "run_times": ["r²SCAN single point with spin, and hyperfine couplings, in VASP (168 atoms): 1,285 s on 16 vCPUs (AMD EPYC).", "LAK single point with spin, and hyperfine couplings, in VASP (168 atoms): 1,518 s on 16 vCPUs (Intel Xeon).", "HSE06 single point with spin, and hyperfine couplings, in VASP (168 atoms): 3,077 s on 32 vCPUs (Intel Xeon)."]}